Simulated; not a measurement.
{"formula": "HfTi2S", "space_group": "Cmcm", "property": "relaxed structure and formation energy", "method": {"name": "r²SCAN", "program": "dft", "known_error": "On compounds other than oxides and halides in our tests, it missed measured formation enthalpies by 0.06 eV per atom and volumes by 1.6% on average. Its competing phases and elements may have used any of our builds. Put on one zero, their energies agreed within 0.13 meV per atom in nine of ten, but about one magnetic run in fifty ended in another state."}, "notes": ["A learned potential took the relaxation's first steps, and DFT finished it. No distortion of lower symmetry was looked for, except any that an order of spins or orbitals brings, so the crystal may be unstable against one.", "The values with spin–orbit coupling rest on a further run, with no atom moved. All the others leave it out.", "The hull is built from a list of measured and predicted phases of these elements, in the same method. Most of those were relaxed by a learned potential and then loosely by DFT, which in a few left the potential's cell as it was.", "In our tests the cohesive energies of 22 transition metals missed by 0.4 eV per atom on average, and a compound carries its elements' errors in proportion.", "The states at the Fermi level are averaged over about 0.1 eV.", "The formation energy is relative to hcp Hf, ω-Ti (lower in r²SCAN than its usual form) and orthorhombic S₈.", "Our list of phases has no other structure of this formula, so none was compared."], "values": {"formation_energy_eV_per_atom": -0.932, "energy_above_hull_meV_per_atom": 0, "cohesive_energy_eV_per_atom": 5.6, "band_gap_eV": 0.0, "states_at_fermi_level_per_eV_per_atom": 0.6, "unenhanced_sommerfeld_coefficient_mJ_per_K2_per_mol_of_atoms": 1.41, "density_g_per_cm3": 7.9, "volume_Å3_per_atom": 16.09, "magnetic_order": "none", "formation_energy_with_spin_orbit_eV_per_atom": -0.932, "band_gap_with_spin_orbit_eV": 0.0, "states_at_fermi_level_with_spin_orbit_per_eV_per_atom": 0.6, "dimensions_of_bonding": 3, "is_polar": false, "nearest_neighbours_Å": {"Ti–S": 2.49, "Hf–S": 2.69}, "neighbours": {"Hf": "3 S (2 at 2.69 and 1 at 2.75 Å), 10 Ti (4 at 3.00, 4 at 3.01 and 2 at 3.33 Å) and 2 Hf at 3.45 Å", "Ti": "3 S (2 at 2.49 and 1 at 2.58 Å), 6 Ti at 2.77 to 3.45 Å and 5 Hf (2 at 3.00, 2 at 3.01 and 1 at 3.33 Å)", "S": "6 Ti (4 at 2.49 and 2 at 2.58 Å) and 3 Hf (2 at 2.69 and 1 at 2.75 Å)"}, "lowest_mixture_of_other_formulas": [{"formula": "Ti2S", "space_group": "Pnnm", "share_of_atoms": 0.75, "formation_energy_eV_per_atom": -1.209, "structure_is_from": "the Materials Project"}, {"formula": "Hf", "share_of_atoms": 0.25}], "energy_above_that_mixture_meV_per_atom": -25}, "structure": {"cell": {"a": 3.453, "b": 9.607, "c": 7.759}, "sites": [["Hf", "4c", 0, 0.0511, 0.25], ["Ti", "8f", 0, 0.356, 0.0469], ["S", "4c", 0, 0.7654, 0.25]], "relaxed_in": "r²SCAN", "before_relaxation": {"source": "a calculated one from the Alexandria database", "space_group": "Cmcm", "cell": {"a": 3.465, "b": 9.64, "c": 7.762}, "sites": [["Hf", "4c", 0, 0.0503, 0.25], ["Ti", "8f", 0, 0.3557, 0.0474], ["S", "4c", 0, 0.7647, 0.25]]}}, "notes_on_the_results": {"notes": ["Through its 3 S, Hf shares edges with 2 Ti, and corners with 6 Hf (Hf–S–Hf 80 to 140°) and 14 Ti. Through its 3 S, Ti shares edges with 1 Hf and 3 Ti, and corners with 7 Hf and 9 Ti (Ti–S–Ti 88 to 139°).", "The relaxed crystal is itself among the listed phases, one from Alexandria.", "No lower state came from starting with parallel or opposed spins. The first, coarse run had moments, which died in the relaxation."]}, "run_times": {"relaxation_and_ground_state": ["The learned potential PET-MAD, first guess at the structure, which DFT may not use (8 atoms): 14 s on 4 vCPUs (AMD EPYC).", "r²SCAN single point, 10 runs (8 atoms): from 10 s (240 k-points, light settings) to 27 s (240 k-points, spin-polarised, light settings) on 4 vCPUs (AMD EPYC), summing to 2.9 min.", "r²SCAN single point, 2 runs (16 atoms, spin-polarised, light settings): 15 s (120 k-points) and 16 s (144 k-points) on 16 vCPUs (AMD EPYC).", "r²SCAN relaxation, 2 runs (8 atoms, 288 k-points, spin-polarised, 6 steps): 13 to 17 s each on 16 vCPUs (AMD EPYC).", "r²SCAN single point with band energies (8 atoms, 400 k-points, bands at 292 k-points): 9 s on 16 vCPUs (AMD EPYC).", "r²SCAN single point with density of states (8 atoms, 144 k-points, 1,152-point k-mesh for the density of states): 19 s on 4 vCPUs (AMD EPYC).", "r²SCAN+SOC single point with density of states (8 atoms, 144 k-points, 1,152-point k-mesh for the density of states): 25 s on 16 vCPUs (AMD EPYC).", "Together these used 39 vCPU-minutes."]}}